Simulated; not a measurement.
{"formula": "LiNbO3", "space_group": "C2/m", "property": "band gap", "method": {"name": "HSE06, without phonons or spin–orbit coupling, but for the values that name the coupling", "program": "dft"}, "notes": ["HSE06's band edges were sought on its k-mesh, at points where the ground state's bands lie at or near their edges, and where its own levels pointed to a narrower gap. So a place that symmetry doesn't fix is usually taken from those bands, and is only rough.", "Coordinates of k are in the reciprocal axes of the conventional cell."], "values": {"band_gap_eV": 5.17, "gap_type": "indirect", "valence_top_at": "near k = (0.24, 0, −0.04)", "conduction_bottom_at": "near k = (0.27, 1, 0.18)", "least_direct_gap_eV": 5.29, "least_direct_gap_at": "zone-boundary point k = (0, 1, 0)", "band_gap_with_spin_orbit_eV": 5.16}, "measured": ["Measured on LiNbO3 (R3c): band gap 4.0 eV (approximate).", "Measured on LiNbO3 (trigonal, R3c): band gap 4.0 eV.", "Measured on LiNbO3 (R3c): optical gap 3.78 eV.", "Measured on LiNbO3 (R3c): smallest direct gap 4.0 eV (single crystal, 298 K, direct transition).", "Measured on LiNbO3 (R3c): smallest direct gap 4.3 eV (single crystal, 298 K, direct transition)."], "structure": {"cell": {"a": 5.041, "b": 9.671, "c": 5.055, "beta": 101.52}, "sites": [["Li", "4g", 0, 0.1643, 0], ["Nb", "4h", 0, 0.344, 0.5], ["O", "4i", 0.3027, 0, 0.2977], ["O", "8j", 0.2434, 0.2917, 0.2637]], "relaxed_in": "r²SCAN", "starting_structure": "a calculated one from the Materials Project"}, "ground_state": {"method": "r²SCAN", "program": "dft", "energy_above_hull_meV_per_atom": 60, "band_gap_eV": 4.08, "magnetic_order": "none"}, "notes_on_the_results": {"notes": ["The gap with spin–orbit coupling is HSE06's, less the 0.01 eV that the coupling takes from the gap in r²SCAN on this structure.", "The remaining notes are on the crystal's structure and ground state.", "The crystal lies 60 meV per atom above another structure of this formula, a measured one (COD 2101175) in space group R3c."], "on_the_method": {"known_error": "In our tests on 35 oxides of early transition metals to which it gave over 4 eV, HSE06's gap was always wider than the measured one, mostly an edge of absorption, by 1.0 eV on average."}}, "run_times": {"this_property": ["HSE06 single point with band energies (10 atoms, 45 k-points, bands at 10 k-points): 11 s on 16 vCPUs (AMD EPYC).", "r²SCAN+SOC single point with band energies (10 atoms, 90 k-points, with a search for the band edges over many further k-points): 7 s on 16 vCPUs (AMD EPYC).", "Together these used 4.8 vCPU-minutes.", "Of these, the runs added for a study of the band edges with spin–orbit coupling (methods run: r²SCAN+SOC) used 1.9 vCPU-minutes.", "A calculation may also rest on runs that weren't added for it."]}}